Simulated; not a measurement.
{"material": "amorphous Si₈₀Ti₂₀ oxide", "family": "silicate glasses and oxynitrides", "design": {"base": "Si", "second": "Ti", "second_percent": 20, "third": null, "third_percent": 0, "fourth": null, "fourth_percent": 0, "nitrogen": 0}, "nominal_atomic_percent": {"O": 66.67, "Si": 26.67, "Ti": 6.67}, "method": "One cell of this glass, which learned potentials quenched from the melt and DFT then relaxed. One cell's values scatter about the glass's. Springs kept the hot anions from pairing. So fast a quench leaves more disorder than a real glass has, and the composition may really crystallise or unmix. VASP then calculated the cells in r²SCAN+rVV10 at one k-point, without spin. A cell counts as relaxed if no force is over 0.15 eV/Å. A learned potential proposes how the ions follow a strain or a field, and directions in which it slides are pinned. That can leave one cell's modulus a fifth too high. The moduli are Voigt's averages, an upper bound. Neighbours are counted within 1.32 times the cation's usual distance to its three nearest anions, and their means are over the cations. The mean bond length averages each kind of bond's median. The formation energy is from the elements' crystals and molecules, whose runs had their own cutoff and k-meshes, with no correction. The electrons' responses are plain r²SCAN's. The spectrum is of independent electrons on a finer mesh, with the empty bands raised by HSE06's shift. Tauc's line is fitted where α is 30,000 to 200,000 per cm, and no gap is given where it ends well below the cells' lowest transitions. The index is at 633 nm, from ε∞ in a finite field, with that spectrum's dispersion.", "check_against_measurements": {"summary": "Against measurements on dense films and bulk glasses of oxides and oxynitrides, this method's mean error, and its root-mean-square error in a change, were: density 1% low and 5% (45 cases); Young's modulus 18% low and 21% (29 cases); index 1% high and 3% (34 cases); dielectric constant κ 3% low and 37% (76 cases); Tauc gap 13% low and 23% (31 cases, and 1 with no value). Over amorphous materials of all sorts, they were 1% high and 2% for 50 bond lengths, and 1% high and 13% for 53 coordination numbers. No formation energy or thermal conductivity was compared.", "properties": {"density": {"bar": "met", "least_change_taken_as_resolved": "12%"}, "Young's modulus": {"bar": "missed, with an error in a change of 21% (23% among films), against a bar of 11% and 64% for predicting no change", "least_change_taken_as_resolved": "26%"}, "refractive index": {"bar": "missed, with an error in a change of 4.1% among films, against a bar of 3.5% and 19% for predicting no change", "least_change_taken_as_resolved": "7%"}, "dielectric constant κ": {"bar": "missed, with an error in a change of 37% (45% among films), against a bar of 15% and 90% for predicting no change", "least_change_taken_as_resolved": "45%"}, "Tauc gap": {"bar": "missed, with an error in a change of 23%, against a bar of 9% and 39% for predicting no change", "least_change_taken_as_resolved": "26%"}, "mean bond length": {"bar": "missed, with an error in a change of 2.7% among films, against a bar of 2% and 22% for predicting no change", "least_change_taken_as_resolved": "4%"}, "mean coordination number": {"bar": "missed, with an error in a change of 13% (15% among films), against a bar of 10% and 69% for predicting no change", "least_change_taken_as_resolved": "17%"}}}, "atoms_in_the_cell": {"O": 68, "Si": 27, "Ti": 7}, "density_g_per_cm3": 2.521, "youngs_modulus_gpa": 68.778, "mean_coordination": 4.029, "mean_bond_length_angstrom": 1.664, "formation_energy_ev_per_atom": -3.0, "static_dielectric_constant": 5.608, "refractive_index": 1.62, "tauc_gap_ev": 4.898, "bulk_modulus_gpa": 39.972, "shear_modulus_gpa": 28.345, "electronic_dielectric_constant": 2.57, "hse06_gap_between_levels_at_gamma_ev": 5.104, "failures": [], "structure_from_the_learned_potential": {"cubic_cell_side_angstrom": 11.275, "positions_angstrom": {"O": [[4.409, 8.128, 10.912], [4.243, 4.708, 1.261], [10.039, 2.291, 5.202], [2.696, 9.087, 1.342], [6.223, 9.593, 9.696], [0.233, 3.927, 6.643], [5.658, 4.275, 6.389], [0.933, 3.387, 4.17], [8.302, 11.107, 8.997], [5.053, 0.962, 2.581], [4.079, 1.8, 0.384], [8.055, 9.389, 6.904], [9.965, 10.679, 5.574], [5.037, 10.783, 5.267], [10.912, 6.878, 10.647], [5.434, 8.294, 5.089], [0.422, 10.593, 0.931], [4.228, 1.621, 9.128], [3.005, 2.661, 2.656], [10.039, 0.857, 10.595], [1.049, 1.459, 5.969], [1.174, 4.682, 0.924], [2.603, 7.569, 4.146], [0.755, 1.895, 0.588], [5.765, 9.753, 2.902], [5.119, 10.446, 0.631], [1.077, 9.583, 3.298], [6.191, 7.499, 8.123], [0.174, 3.247, 9.251], [10.332, 5.431, 8.453], [0.349, 7.136, 2.647], [4.743, 7.244, 2.067], [7.363, 0.335, 1.568], [2.562, 0.241, 2.083], [0.379, 8.053, 5.365], [1.658, 5.266, 8.414], [7.965, 0.917, 6.103], [9.762, 5.242, 1.459], [7.405, 6.19, 6.149], [7.107, 5.396, 1.464], [7.526, 10.066, 4.584], [8.374, 4.535, 10.653], [2.755, 3.68, 10.16], [9.887, 0.971, 1.918], [2.538, 6.646, 0.786], [4.247, 6.22, 6.481], [8.996, 7.53, 8.731], [4.913, 1.876, 6.169], [3.651, 10.366, 9.748], [8.223, 2.963, 1.438], [0.761, 10.042, 7.223], [8.32, 2.465, 9.132], [3.393, 0.036, 7.297], [4.265, 5.596, 9.134], [8.011, 1.669, 3.66], [6.012, 3.287, 10.374], [3.427, 3.69, 5.021], [6.291, 0.808, 10.27], [0.269, 7.702, 8.09], [3.459, 3.599, 7.611], [2.591, 8.33, 6.782], [10.293, 1.071, 7.976], [6.945, 4.788, 8.511], [7.867, 3.637, 5.347], [1.763, 0.92, 9.32], [5.981, 11.259, 7.704], [2.542, 5.134, 3.056], [6.083, 5.175, 3.972]], "Si": [[6.828, 4.871, 5.382], [9.251, 1.128, 9.204], [10.903, 0.723, 0.687], [5.896, 11.012, 1.914], [2.457, 3.69, 3.76], [3.651, 1.407, 1.914], [0.274, 4.448, 8.157], [1.668, 10.19, 1.914], [2.67, 5.156, 1.426], [8.389, 4.518, 0.98], [1.062, 8.032, 3.853], [8.377, 10.596, 5.846], [3.628, 7.823, 1.016], [6.716, 11.017, 9.12], [4.839, 0.34, 6.617], [3.058, 4.582, 8.839], [3.21, 0.373, 8.868], [4.317, 3.344, 6.291], [4.851, 9.625, 10.544], [8.44, 2.145, 5.127], [7.417, 3.744, 9.621], [8.37, 1.494, 2.115], [0.26, 2.794, 5.504], [10.475, 6.936, 9.056], [5.138, 1.934, 10.422], [0.981, 8.475, 6.856], [5.953, 9.69, 4.495]], "Ti": [[7.796, 7.648, 7.377], [0.007, 6.143, 1.069], [5.531, 5.839, 7.853], [11.18, 0.206, 6.671], [3.762, 7.634, 5.579], [5.526, 5.61, 2.259], [1.408, 2.452, 10.271]]}}, "structure_relaxed_by_dft": {"cubic_cell_side_angstrom": 11.283, "positions_angstrom": {"O": [[4.414, 8.135, 10.912], [4.244, 4.699, 1.265], [10.045, 2.298, 5.213], [2.709, 9.09, 1.354], [6.224, 9.597, 9.68], [0.244, 3.93, 6.645], [5.661, 4.306, 6.388], [0.931, 3.394, 4.166], [8.314, 11.114, 9.013], [5.074, 0.97, 2.573], [4.082, 1.802, 0.385], [8.053, 9.399, 6.917], [9.969, 10.685, 5.572], [5.042, 10.811, 5.263], [10.913, 6.867, 10.659], [5.428, 8.309, 5.109], [0.439, 10.601, 0.933], [4.224, 1.629, 9.134], [3.019, 2.663, 2.672], [10.072, 0.866, 10.595], [1.054, 1.46, 5.966], [1.165, 4.701, 0.935], [2.605, 7.57, 4.16], [0.767, 1.901, 0.599], [5.762, 9.766, 2.905], [5.133, 10.449, 0.622], [1.093, 9.591, 3.31], [6.205, 7.485, 8.121], [0.171, 3.237, 9.247], [10.333, 5.434, 8.452], [0.358, 7.138, 2.654], [4.756, 7.247, 2.069], [7.376, 0.334, 1.561], [2.58, 0.239, 2.096], [0.372, 8.056, 5.373], [1.653, 5.273, 8.422], [7.969, 0.918, 6.108], [9.763, 5.237, 1.476], [7.453, 6.202, 6.134], [7.105, 5.391, 1.453], [7.522, 10.073, 4.593], [8.385, 4.537, 10.65], [2.737, 3.68, 10.179], [9.9, 0.97, 1.913], [2.553, 6.651, 0.778], [4.237, 6.224, 6.507], [8.992, 7.535, 8.743], [4.919, 1.896, 6.186], [3.653, 10.381, 9.76], [8.229, 2.961, 1.428], [0.764, 10.049, 7.231], [8.33, 2.464, 9.134], [3.403, 0.04, 7.299], [4.254, 5.62, 9.176], [8.028, 1.667, 3.66], [6.022, 3.286, 10.378], [3.411, 3.702, 5.046], [6.291, 0.805, 10.27], [0.257, 7.703, 8.097], [3.489, 3.63, 7.64], [2.589, 8.328, 6.803], [10.301, 1.067, 7.968], [6.941, 4.783, 8.502], [7.864, 3.637, 5.351], [1.756, 0.912, 9.321], [5.999, 11.277, 7.697], [2.549, 5.141, 3.062], [6.082, 5.189, 3.977]], "Si": [[6.842, 4.887, 5.382], [9.267, 1.128, 9.208], [10.925, 0.725, 0.688], [5.908, 11.018, 1.906], [2.46, 3.696, 3.767], [3.664, 1.412, 1.919], [0.27, 4.447, 8.163], [1.684, 10.199, 1.923], [2.671, 5.164, 1.429], [8.392, 4.517, 0.971], [1.063, 8.036, 3.86], [8.38, 10.604, 5.851], [3.642, 7.829, 1.014], [6.724, 11.027, 9.118], [4.848, 0.353, 6.619], [3.051, 4.596, 8.873], [3.21, 0.375, 8.873], [4.323, 3.366, 6.304], [4.858, 9.631, 10.542], [8.445, 2.146, 5.129], [7.424, 3.744, 9.619], [8.382, 1.493, 2.111], [0.261, 2.797, 5.503], [10.474, 6.937, 9.069], [5.141, 1.936, 10.427], [0.974, 8.479, 6.868], [5.947, 9.703, 4.498]], "Ti": [[7.808, 7.65, 7.375], [11.276, 6.146, 1.079], [5.508, 5.836, 7.883], [11.192, 0.204, 6.665], [3.755, 7.639, 5.596], [5.527, 5.604, 2.255], [1.401, 2.438, 10.274]]}}, "run_times": ["melt and quench on the learned potential PET-MAD-S 1.6 (with VASP's single points, to correct its pressure), 6 runs (99 to 102 atoms): 5,680 to 7,002 s each on 4 vCPUs (AMD EPYC, Intel Xeon).", "r²SCAN+rVV10 relaxation in VASP, 6 runs (99 to 102 atoms): 260 to 1,578 s each on 16 vCPUs (AMD EPYC, Intel Xeon).", "r²SCAN response to a field in VASP, 4 runs (99 to 102 atoms): 835 to 1,835 s each on 16 vCPUs (AMD EPYC, Intel Xeon).", "r²SCAN+rVV10 force constants in VASP, 4 runs (99 to 102 atoms): 599 to 1,009 s each on 16 vCPUs (AMD EPYC).", "r²SCAN+rVV10 elastic constants in VASP, 6 runs (99 to 102 atoms): 783 to 1,537 s each on 16 vCPUs (AMD EPYC, Intel Xeon).", "HSE06 levels in VASP, 4 runs (99 to 102 atoms): 143 to 212 s each on 16 vCPUs (AMD EPYC).", "r²SCAN optical spectrum in VASP, 4 runs (99 to 102 atoms): 627 to 891 s each on 16 vCPUs (AMD EPYC).", "r²SCAN response to a field in VASP (again, by damped steps, as the Born charges had missed their sum rule), 2 runs (99 to 102 atoms): 1,043 to 1,167 s each on 16 vCPUs (Intel Xeon)."]}